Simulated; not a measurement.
{"formula": "Ca3Ga3TaSi2O14", "space_group": "P321", "property": "relaxed structure and ground state", "method": {"name": "HSEsol", "program": "dft", "in_general": "The crystal is relaxed with density functional theory in a plane-wave PAW code, using HSEsol, a hybrid of PBEsol with a quarter of exact exchange at short range, with spin. DFT starts from a learned potential's guess (PET-MAD or PET-OMat) where that lies near the starting structure, and from the starting structure too where the guess goes far. A few collinear magnetic orders are tried wherever a moment survives, and the relaxation keeps the starting symmetry unless such an order lowers it. All this is at 0 K, for perfectly ordered crystals, without zero-point energy, spin–orbit coupling, a Hubbard U or long-range dispersion forces. Here r²SCAN relaxes each crystal first and searches its magnetic orders. HSEsol then relaxes it again on a coarser k-mesh, and its energy is corrected to the usual mesh by the change that r²SCAN shows between the two. In HSE06, where we tested it, that leaves an error of about 2 meV per atom in an insulator, and up to 20 in a metal. Where both functionals give a crystal no moments and a gap of over 0.15 eV, and r²SCAN shows that the coarser mesh displaces its structure, that is corrected in the same way.", "caveats": ["HSEsol keeps HSE06's screening length, which HSE06's authors chose partly by its agreement with 13 solids' measured band gaps, and this crystal may have been among them."]}, "values": {"volume_Å3_per_atom": 12.05, "density_g_per_cm3": 4.73, "formation_energy_eV_per_atom": -2.844, "band_gap_eV": 5.93, "least_direct_gap_eV": 6.02, "magnetic_order": "none"}, "structure": {"cell": {"a": 8.046, "c": 4.945}, "sites": [["Ca", "3e", 0.4234, 0, 0], ["Ga", "3f", 0.7455, 0, 0.5], ["Ta", "1a", 0, 0, 0], ["Si", "2d", "1/3", "2/3", 0.5513], ["O", "2d", "1/3", "2/3", 0.2298], ["O", "6g", 0.0832, 0.2246, 0.2368], ["O", "6g", 0.1547, 0.6786, 0.6905]], "relaxed_in": "HSEsol", "starting_structure": "a measured one from the Crystallography Open Database", "before_relaxation": {"space_group": "P321", "cell": {"a": 8.108, "c": 4.985}, "sites": [["Ca", "3e", 0.4241, 0, 0], ["Ga", "3f", 0.7457, 0, 0.5], ["Ta", "1a", 0, 0, 0], ["Si", "2d", "1/3", "2/3", 0.5502], ["O", "2d", "1/3", "2/3", 0.2305], ["O", "6g", 0.0849, 0.225, 0.2367], ["O", "6g", 0.1572, 0.6806, 0.6871]]}}, "measured": ["Measured at an unlisted temperature: a = 8.108 Å and c = 4.985 Å (Zeitschrift für Kristallographie - New Crystal Structures 218, 389, 2003; COD 8100499). The relaxed volume is 2.3% smaller. In the measured cell, the relaxed fractional coordinates put every atom within 0.03 Å of its measured place."], "notes_on_the_results": {"notes": ["Relaxed Ca₃Ga₃TaSi₂O₁₄: space group P321, 23 atoms in the primitive cell, 12.05 Å³ per atom, 4.73 g/cm³", "Neighbours: Ca has 8 O (4 at 2.33 to 2.36 and 4 at 2.66 to 2.85 Å). Ga has 4 O (2 at 1.82 and 2 at 1.84 Å) [GaO₄ tetrahedron, angles 102 to 127°]. Ta has 6 O at 1.97 Å [TaO₆ octahedron, angles 83 to 102°]. Si has 4 O (1 at 1.59 and 3 at 1.64 Å) [SiO₄ tetrahedron, angles 104 to 115°]. O1 has 1 Si at 1.59 Å and 3 Ca at 2.66 Å. O2 has 1 Ga at 1.82 Å, 1 Ta at 1.97 Å (Ga–O–Ta 116°) and 1 Ca at 2.33 Å. O3 has 1 Si at 1.64 Å, 1 Ga at 1.84 Å (Si–O–Ga 123°) and 2 Ca at 2.36 and 2.85 Å. The shortest Ga–Si distance is 3.06 Å, Ga–Ta 3.21 Å, Ca–Si 3.27 Å, Ca–Ta 3.41 Å, Ga–Ga 3.55 Å and Ca–Ga 3.58 Å.", "Formation energy: −2.844 eV per atom, from fcc Ca (space group Fm-3m), α-Ga (space group Cmce), bcc Ta (space group Im-3m), Si (space group Fd-3m) and O₂ molecules.", "Magnetism: no moments.", "r²SCAN had relaxed the crystal to 12.31 Å³ per atom.", "Band gap (HSEsol): 5.93 eV, indirect, from a point near k = (0, 0, 0.33) to Γ. The least direct gap is 6.02 eV, at Γ. On this structure r²SCAN's gap is 4.90 eV, and its least direct gap is 4.98 eV. Here k is in the reciprocal axes of the conventional cell."]}, "run_times": {"this_calculation": ["The learned potential PET-MAD, first guess at the structure, which DFT may not use (23 atoms): 10 s on 4 vCPUs (AMD EPYC).", "r²SCAN single point, 4 runs (23 atoms): from 9 s (16 k-points) to 28 s (36 k-points, spin-polarised) on 4 vCPUs, summing to 88 s.", "r²SCAN relaxation (23 atoms, 36 k-points, 5 steps): 23 s on 4 vCPUs (Intel Xeon 6975P-C).", "HSEsol relaxation (23 atoms, 16 k-points, 7 steps): 2.5 min on 16 vCPUs (AMD EPYC).", "r²SCAN single point with band energies (23 atoms, 36 k-points, bands at 55 k-points): 9 s on 16 vCPUs (AMD EPYC).", "r²SCAN single point with band energies (23 atoms, 36 k-points, bands at 16 k-points): 19 s on 4 vCPUs (AMD EPYC).", "HSEsol single point with band energies (23 atoms, 36 k-points, bands at 5 k-points): 87 s on 16 vCPUs (Intel Xeon).", "Together these used 75 vCPU-minutes."]}}